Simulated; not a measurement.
{"formula": "Li2CuF4", "space_group": "P4_122", "property": "altermagnetism and spin splitting", "method": {"name": "r²SCAN+U (U = 3 eV on Cu)", "program": "dft", "known_error": "Its classing of a given order agreed with a second analysis for all 137 antiferromagnets in our tests, so it is as sure as the calculated order and structure."}, "notes": ["The remaining notes are on the crystal's structure and ground state.", "In our tests on five chlorides and bromides, the gap in r²SCAN with a U was up to 1.5 eV too narrow. We have tested no fluoride, whose gap may be several eV too narrow.", "r²SCAN+U can choose the wrong magnetic order, or give one to a crystal that really has none."], "structure": {"cell": {"a": 5.705, "c": 8.812}, "sites": [["Li", "4a", 0, 0.235, 0], ["Li", "4c", 0.2543, 0.2543, 0.375], ["Cu", "4b", 0.5, 0.2361, 0], ["F", "8d", 0.0072, 0.2543, 0.7592], ["F", "8d", 0.2558, 0.4711, 0.0045]], "relaxed_in": "r²SCAN+U (U = 3 eV on Cu)", "starting_structure": "a calculated one from the Alexandria database"}, "values": {"is_altermagnet": false, "largest_spin_moment_within_a_sphere_μB": 0.8, "best_other_order_less_best_altermagnet_meV_per_magnetic_atom": -1.1}, "ground_state": {"method": "r²SCAN+U", "program": "dft", "energy_above_hull_meV_per_atom": 3, "magnetic_order": "antiferromagnetic"}, "notes_on_the_results": {"notes": ["In the calculated order, spins are opposed in all of the Cu–Cu pairs at 3.06 Å. The real crystal's pattern can be another.", "It isn't an altermagnet, since a translation takes one spin's atoms to the other's, which makes the two spins' bands the same at every k-point. Of the orders that were searched, the best altermagnet lies 1.1 meV per Cu higher. That compares the best order of each sort on the structure and k-points of the search's rougher runs, and so leaves out what each gains by relaxing."]}}